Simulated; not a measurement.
{"formula": "ZnTe", "space_group": "F-43m", "property": "relaxed structure and formation energy", "method": {"name": "r²SCAN+rVV10", "program": "dft", "known_error": "On compounds with a large volume per atom in our tests, it missed measured formation enthalpies by 0.06 eV per atom and volumes by 1.7% on average. Its competing phases and elements may have used one too. Put on one zero, their energies agreed within 0.13 meV per atom in nine of ten, but about one magnetic run in fifty ended in another state."}, "notes": ["A learned potential took the relaxation's first steps, and DFT finished it. No distortion of lower symmetry was looked for, except any that an order of spins or orbitals brings, so the crystal may be unstable against one.", "The values with spin–orbit coupling rest on a further run, with no atom moved. All the others leave it out.", "The hull is built from a list of measured and predicted phases of these elements, in the same method. Most of those were relaxed by a learned potential and then loosely by DFT, which in a few left the potential's cell as it was.", "The formation energy is relative to hcp Zn and trigonal Te.", "The gap in r²SCAN+rVV10 is typically 20 to 30% too narrow, by our tests.", "With spin–orbit coupling a gap in r²SCAN+rVV10 is usually too narrow, so it needn't be nearer the real one than the gap without."], "values": {"formation_energy_eV_per_atom": -0.534, "energy_above_hull_meV_per_atom": 0, "cohesive_energy_eV_per_atom": 2.63, "band_gap_eV": 1.84, "gap_is_direct": true, "least_direct_gap_eV": 1.84, "density_g_per_cm3": 5.7, "volume_Å3_per_atom": 28.12, "magnetic_order": "none", "formation_energy_with_spin_orbit_eV_per_atom": -0.525, "band_gap_with_spin_orbit_eV": 1.56, "least_direct_gap_with_spin_orbit_eV": 1.56, "dimensions_of_bonding": 3, "is_polar": false, "nearest_neighbours_Å": {"Zn–Te": 2.63}, "neighbours": {"Zn": "4 Te at 2.63 Å [ZnTe₄ tetrahedron]", "Te": "4 Zn at 2.63 Å"}, "lowest_mixture_of_other_formulas": [{"formula": "ZnTe2", "space_group": "Pa-3", "share_of_atoms": 0.75, "formation_energy_eV_per_atom": -0.228, "structure_is_by_analogy": true}, {"formula": "Zn", "share_of_atoms": 0.25}], "energy_above_that_mixture_meV_per_atom": -363}, "measured": ["Measured at an unlisted temperature: a = 6.089 Å (Juza et al., Zeitschrift für anorganische und allgemeine Chemie 285, 61, 1956; COD 1540181). The relaxed volume is 0.3% smaller.", "The measured enthalpy of formation is −0.618 eV per atom, at 298 K, taken here to be of the form with space group F-43m (quoted by Naydenov and Pritula, arXiv:2312.01095, 2023).", "The measured band gap is 2.39 eV, at 2 K, taken here to be of the form with space group F-43m (quoted by Camargo-Martínez and Baquero, arXiv:1206.3780, 2012).", "The measured binding energy of the exciton is 0.013 ± 0.011 eV, at room temperature, by photothermal and photoluminescence spectroscopy, on a melt-grown crystal (Strzałkowski et al., International Journal of Thermophysics, 2013).", "The measured electron mass is 0.13 mₑ (quoted by Karazhanov et al., arXiv:cond-mat/0608107, 2006).", "The measured hole mass is 0.6 mₑ, for the heavy hole (quoted by Karazhanov et al., arXiv:cond-mat/0608107, 2006).", "The measured positron lifetime in the perfect crystal is 266 ps (quoted by Zhang et al., arXiv:1510.06471, 2015).", "The measured bulk modulus is 51 GPa (quoted by Toher et al., arXiv:1611.05714, 2016).", "The measured isotropic shear modulus is 23.4 GPa (quoted by Toher et al., arXiv:1611.05714, 2016).", "The measured isotropic Poisson's ratio is 0.3 (quoted by Toher et al., arXiv:1611.05714, 2016).", "The measured hardness is 1 GPa, a Knoop hardness (quoted by Zhou et al., arXiv:0912.4942, 2009).", "The measured Debye temperature is 225 K, from low-temperature elastic constants, on a single crystal (Lee, Journal of Applied Physics, 1970).", "The measured pressure of the first change of structure is about 9.5 GPa, to the cinnabar type (quoted by Shoker et al., Scientific Reports, 2022).", "The measured melting point is 1568 K (quoted by Su and Sha, Current Topics in Crystal Growth Research, 1995).", "The measured heat capacity is 24.76 J/(K·mol of atoms), at 298.15 K, by adiabatic calorimetry (Gavrichev et al., The Journal of Chemical Thermodynamics, 2002).", "The measured standard entropy is 40.97 J/(K·mol of atoms), at 298.15 K, by adiabatic calorimetry (Gavrichev et al., The Journal of Chemical Thermodynamics, 2002).", "The measured linear thermal expansion is 8.33 × 10⁻⁶/K, at 300 K (quoted by Adachi, Properties of Semiconductor Alloys, 2009).", "The measured thermal conductivity of the lattice is 18 W/(m K), at 300 K (quoted by Toher et al., arXiv:1407.7789, 2014).", "The measured highest zone-centre phonon that isn't an LO mode is 177 cm⁻¹, at room temperature, by inelastic neutron scattering, on a composite of 16 twinned crystals (Vagelatos et al., The Journal of Chemical Physics, 1974).", "The measured static permittivity is 10.1, at 300 K (quoted by Li, Journal of Physical and Chemical Reference Data, 1984).", "The measured electronic permittivity is 7.28, at 300 K, from the refractive index (quoted by Li, Journal of Physical and Chemical Reference Data, 1984).", "The measured refractive index is 2.719, for light of 2,000 nm, at 293 K, by a fit to measured indices (assessed by Li, Journal of Physical and Chemical Reference Data, 1984).", "The measured electron affinity is 3.53 eV, at room temperature (quoted by Devi et al., Beilstein Journal of Nanotechnology, 2025).", "The measured elastic constants are C₁₁ = 73.7 GPa, C₁₂ = 42.3 GPa and C₄₄ = 32.1 GPa (quoted by Artioli et al., arXiv:1306.2858, 2013).", "A measured enthalpy of formation is usually for about 298 K, and from the elements in their standard states. It includes zero-point motion and the heat that the compound and its elements take up from 0 K, which a calculated formation energy leaves out.", "A measured gap includes the effects of vibrations and of spin–orbit coupling, which usually narrow it, and an optical one is lower again by the exciton's binding. Where the gap is indirect, a value that isn't said to be direct or indirect may be the lowest direct gap.", "Measured: band gap 2.26 eV (cubic, 300 K).", "Measured: band gap 2.26 eV (bulk).", "Measured: band gap 2.3 eV (300 K).", "Measured: band gap 2.2 eV (sphalerite).", "Measured: band gap 2.26 eV (298 K).", "Measured: cohesive energy 109 kcal/mol (ZnS type, atomization enthalpy at 298 K, thermochemical cycle).", "Measured: cohesive energy 2.28 eV per atom (heats of formation).", "Measured: cohesive energy 2.25 eV per atom (298 K).", "Measured: density 5.636 g/cm³ (cubic, single crystal, 298 K).", "Measured: density 5.639 g/cm³ (zincblende).", "Measured: density 5.6 g/cm³ (zincblende, 300 K).", "Measured: formation enthalpy -28.1 kcal/mol (298 K).", "Measured: formation enthalpy -120 kJ/mol (zincblende (B3), 298 K).", "Measured: volume 28.22 Å³/atom (diffraction).", "Measured: volume 28.08 Å³/atom (diffraction)."], "structure": {"cell": {"a": 6.082}, "sites": [["Zn", "4a", 0, 0, 0], ["Te", "4c", 0.25, 0.25, 0.25]], "relaxed_in": "r²SCAN+rVV10", "before_relaxation": {"source": "a calculated one from the Materials Project", "space_group": "P3_1", "cell": {"a": 4.373, "c": 10.705}, "sites": [["Zn", "3a", 0.0061, 0.3121, 0], ["Te", "3a", 0.0196, 0.357, 0.2497]]}}, "notes_on_the_results": {"notes": ["The crystal's relaxation began in space group P3_1 with 6 atoms in the primitive cell, and ended within 0.03 Å of the higher symmetry of space group F-43m.", "Through its 4 Te, Zn shares corners with 12 Zn (Zn–Te–Zn 109°).", "Another structure of this formula, in space group P6_3mc, lies 1 meV per atom above the crystal, which counts as a tie, and has nearly the same volume.", "The relaxed crystal is itself among the listed phases, one from the Materials Project, and the Materials Project or the COD lists a sample in its space group.", "No moments survive from a start with parallel spins.", "The band gap is direct, at Γ."]}, "run_times": {"relaxation_and_ground_state": ["r²SCAN+rVV10 single point, 4 runs: from 3 s (2 atoms, 5×5×5 k-mesh) to 5 s (6 atoms, 75 k-points, spin-polarised) on 4 vCPUs (AMD EPYC), summing to 16 s.", "r²SCAN+rVV10 relaxation, 3 runs: from 4 s (2 atoms, 6×6×6 k-mesh, 3 steps) to 5 s (6 atoms, 75 k-points, 3 steps) on 4 vCPUs (AMD EPYC), summing to 14 s.", "r²SCAN+rVV10 relaxation (6 atoms, 243 k-points, 4 steps): 34 s on 16 vCPUs (Intel Xeon).", "r²SCAN+rVV10 single point with band energies, 2 runs (2 atoms, 6×6×6 k-mesh): 4 s (bands at 45 k-points) and 4 s (bands at 9 k-points) on 4 vCPUs (AMD EPYC).", "r²SCAN+rVV10+SOC single point with band energies, 2 runs (2 atoms, 5×5×5 k-mesh): 3 s (bands at 8 k-points) and 4 s (with a search for the band edges over many further k-points) on 4 vCPUs (AMD EPYC).", "Together these used 12 vCPU-minutes."]}}